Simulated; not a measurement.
{"formula": "PbGa2Sb2O7", "space_group": "R32", "property": "band gap", "method": {"name": "HSE06, without phonons or spin–orbit coupling, but for the values that name the coupling", "program": "dft", "known_error": "In our tests on 31 oxides and halides of Zn, Cd, Ga, In, Ge, Sn or Sb, HSE06's gap was nearly always narrower than the measured one, by 0.55 eV on average."}, "notes": ["HSE06's band edges were sought on its k-mesh, at points where the ground state's bands lie at or near their edges, and where its own levels pointed to a narrower gap. So a place that symmetry doesn't fix is usually taken from those bands, and is only rough.", "The change that spin–orbit coupling makes to the gap is from HSE06 made self-consistent with it.", "Coordinates of k are in the reciprocal axes of the conventional cell."], "values": {"band_gap_eV": 3.69, "gap_type": "indirect", "valence_top_at": "zone-boundary point k = (0, 0, 1.5)", "conduction_bottom_at": "near k = (0.33, 0.33, 0.25)", "least_direct_gap_eV": 4.44, "least_direct_gap_at": "near k = (0.34, 0.32, 0.5)", "band_gap_with_spin_orbit_eV": 3.59, "least_direct_gap_with_spin_orbit_eV": 4.07}, "structure": {"cell": {"a": 5.452, "c": 23.864}, "sites": [["Pb", "3a", 0, 0, 0], ["Ga", "6c", 0, 0, 0.4247], ["Sb", "6c", 0, 0, 0.2231], ["O", "3b", 0, 0, 0.5], ["O", "18f", 0.0102, 0.6234, 0.9342]], "relaxed_in": "r²SCAN", "starting_structure": "a calculated one, made by putting other elements into a structure from the Materials Project or the Crystallography Open Database and relaxing it with the learned potential PET-OMat"}, "ground_state": {"method": "r²SCAN", "program": "dft", "energy_above_hull_meV_per_atom": 48, "band_gap_eV": 3.08, "band_gap_with_spin_orbit_eV": 2.98, "magnetic_order": "none"}, "run_times": {"this_property": ["HSE06 single point with band energies, 2 runs (12 atoms): 25 s (25 k-points, bands at 3 k-points) and 26 s (36 k-points, bands at 6 k-points) on 16 vCPUs (Intel Xeon).", "HSE06+SOC single point with band energies (12 atoms, 25 k-points, bands at 3 k-points): 2.4 min on 16 vCPUs (Intel Xeon).", "Together these used 52 vCPU-minutes."]}}